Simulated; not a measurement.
{"formula": "Mg(HSO4)2", "space_group": "P2_1/c", "property": "orbital make-up of the electronic states", "method": {"name": "r²SCAN, with Löwdin's projections of the states", "program": "our DFT code", "known_error": "In our tests on 61 crystals, our DFT code and VASP agreed within 0.05 eV on a centre and 1 point on a share nine times in ten, but another choice of orbitals often changes a share by 10 to 60% of itself, and typically moves a centre by 0.1 eV, or by 0.3 for an early metal's d and 0.7 for a metal's p."}, "notes": ["Our DFT code projects the states on free atoms' orbitals, made orthogonal by Löwdin's method, and our own script averages over energy, so counts and shares are approximate.", "A shell's centre is the mean energy of the middle 80% of its filled states, over all its element's atoms, and its marks are the means around their 10% and 90% points. Its count includes its share of the bonds, so a formally empty shell has one too.", "Energies are from the valence-band top, and states are counted down to −12 eV. A shell may have gaps between its marks, so its centre is a mean and needn't be a level. Weight in a distant band can pull a mark far out, and the centre too.", "The shares of the highest filled and the lowest empty state are means over any states that are degenerate with them. Those within 0.3 eV can differ, since a flatter band nearby can outweigh that state.", "The remaining notes are on the crystal's structure and ground state.", "The gap in r²SCAN is typically 20 to 30% too narrow, by our tests."], "caution": "Some of these results are doubtful; see the notes after them.", "values": {"filled_shells": {"H 1s": {"electrons_per_atom": 0.4, "centre_eV": -8.17, "lower_mark_eV": -10.2, "upper_mark_eV": -3.9}, "S 3p": {"electrons_per_atom": 1.3, "centre_eV": -6.32, "lower_mark_eV": -8.4, "upper_mark_eV": -3.3}, "O 2p": {"electrons_per_atom": 4.9, "centre_eV": -3.04, "lower_mark_eV": -7.4, "upper_mark_eV": -0.4}}, "shares_within_0.3_eV_of_the_valence_band_top_percent": {"O 2p": 99, "the rest": 1}, "shares_within_0.3_eV_of_the_conduction_band_bottom_percent": {"H 1s": 19, "O 2p": 7, "the rest": 73}, "shares_of_the_highest_filled_state_percent": {"O 2p": 99, "the rest": 1}, "shares_of_the_lowest_empty_state_percent": {"H 1s": 19, "O 2p": 6, "the rest": 75}}, "structure": {"cell": {"a": 4.936, "b": 8.269, "c": 8.075, "beta": 117.33}, "sites": [["Mg", "2a", 0, 0, 0], ["H", "4e", 0.4295, -0.0213, 0.6432], ["S", "4e", 0.3333, 0.1758, 0.772], ["O", "4e", 0.0848, 0.1182, 0.8048], ["O", "4e", 0.2914, 0.1551, 0.2111], ["O", "4e", 0.3217, 0.0831, 0.6004], ["O", "4e", 0.3679, 0.6502, 0.5701]], "relaxed_in": "r²SCAN", "starting_structure": "a measured one from the Crystallography Open Database"}, "ground_state": {"method": "r²SCAN", "program": "our DFT code", "energy_above_hull_meV_per_atom": 0, "magnetic_order": "none"}, "notes_on_the_results": {"notes": ["What a shell has below the lowest energy that is counted, as in the 2s bands of N, O and F, is left out, so its count can be short. That limit may run through a band here, so the marks and centres of H 1s may depend on it.", "The rest of the states lies in shells that aren't named, such as most elements' outer s, or in no orbital, as between the atoms. At the conduction-band bottom it is so large that the named shells are a poor description. Most metals' empty p shells aren't projected on, so their neighbours' counts and shares take in part of that weight."]}, "run_times": {"this_property": ["Our DFT code, r²SCAN single point with density of states (26 atoms, 60 k-points, 672-point k-mesh for the density of states): 30 s on 16 vCPUs (AMD EPYC)."]}}